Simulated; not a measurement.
{"formula": "Ag9Au2Sn", "space_group": "P4/mmm", "property": "optical response and colour of a metal", "method": {"name": "r²SCAN", "program": "dft", "known_error": "In our tests on 21 metals, its reflectance near 633 nm missed the measured one by 4 percentage points in the median, but by 19 to 28 in copper, TiN and AuAl₂, and in an earlier test by 38 in VN."}, "notes": ["The spectrum is that of independent particles, without local fields or spin–orbit coupling. The free electrons' damping isn't calculated, but taken as 0.1 eV. The transitions between bands are smeared by 0.1 eV, and their lifetimes, which would smooth peaks and dips, are left out.", "A reflectance is a flat surface's at normal incidence, and the colour is that of its mirror reflection in daylight. They and ε are means over polarisations. The film is free-standing and has that mean ε, and the sunlight is AM1.5G. The sphere is far smaller than the wavelength, and a value for a range is a mean over photon energy.", "r²SCAN puts the filled d bands of Ag too high, so any transitions from them begin too low, in a true metal by some tenths of an eV.", "The lowest plasmon is taken as the first energy at which ε₁ rises through zero with an ε₂ under 2, or under 5 if that zero is sharp."], "values": {"unscreened_plasma_energy_of_free_electrons_eV": 7.16, "least_unscreened_plasma_energy_over_polarisations_eV": 6.77, "polarisation_of_plasmon_and_onset": "none, as they are those of the mean ε", "lowest_plasmon_eV": null, "interband_onset_eV": null, "reflectance_percent": {"450 nm": 76, "550 nm": 83, "633 nm": 86, "650 nm": 86}, "permittivity_at_633_nm": {"ε1": -20, "ε2": 7.7}, "interband_ε2": {"0.5 eV": 86, "0.75 eV": 44, "1 eV": 26, "1.25 eV": 13, "1.5 eV": 11, "2 eV": 6.6, "3 eV": 3.4, "5 eV": 4.0}, "plasmonic_quality_−ε1/ε2_at_633_nm": 2.5, "colour_CIELAB": {"L*": 93, "a*": -2, "b*": 7, "C*": 7}, "sunlight_absorbed_by_an_opaque_piece_percent": 16, "daylight_through_a_10_nm_film_percent": 40, "width_of_hyperbolic_range_eV": 0.0, "absorption_of_a_small_sphere_in_water_um2_per_um3": {"400 to 700 nm": 31, "700 to 1350 nm": 1.8}, "mean_interband_ε2_from_800_to_2500_nm": 31}, "structure": {"cell": {"a": 4.17, "c": 12.297}, "sites": [["Ag", "1a", 0, 0, 0], ["Ag", "2e", 0, 0.5, 0.5], ["Ag", "2g", 0, 0, 0.3367], ["Ag", "4i", 0, 0.5, 0.1731], ["Au", "2h", 0.5, 0.5, 0.3376], ["Sn", "1c", 0.5, 0.5, 0]], "relaxed_in": "r²SCAN", "starting_structure": "a calculated one from the Alexandria database"}, "ground_state": {"method": "r²SCAN", "program": "dft", "energy_above_hull_meV_per_atom": 24, "magnetic_order": "none"}, "notes_on_the_results": {"notes": ["The free electrons' plasma energy is 7.16 eV (7.3 across c and 6.8 along c). The mean ε₁ first rises through zero at 7.16 eV, but with an ε₂ of 2.5 that is too damped to count as a plasmon. With such a loss a zero counts only if its width is under a fifth of its energy, and this one's width is more than that energy. The mean ε has no plasmon up to 23 eV.", "Up to 8 eV, the mean ε₂ of the transitions between bands has a local peak of 5.4 at 3.6 eV. It is already over 1 at 0.3 eV, the lowest energy that is looked at, so no onset is given.", "At 633 nm, depending on the polarisation, it reflects 88% across c and 82% along c, a contrast of 7 points by the unrounded values.", "Between 0.5 and 5 eV, a small sphere of it in water absorbs with its most prominent peak at 2.92 eV, where its cross-section for each volume is 96 μm² per μm³ and ε is −3.8 + 2.8i for the polarisation that absorbs most. The sphere's plasmon needs ε₁ near −3.5 and a small ε₂.", "From 6.83 eV to 7.30 eV, ε₁ is negative for one polarisation and positive for another. But to count as hyperbolic it has to be larger in size than ε₂ in both, and no such range is 0.05 eV wide. Within that stretch it comes nearest at 7.09 eV, where ε is −0.07 + 2.6i across c and 0.07 + 2.5i along c."]}, "run_times": {"this_property": ["r²SCAN single point with independent-particle optics (12 atoms, 288 k-points, 179 bands, k·p interpolation between the k-points): 2.2 min on 4 vCPUs (AMD EPYC)."]}}